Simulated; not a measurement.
{"formula": "SnSbSe", "space_group": "R-3m", "property": "relaxed structure and formation energy", "method": {"name": "r²SCAN+rVV10", "program": "dft", "known_error": "On layered crystals in our tests, it missed measured formation enthalpies by 0.08 eV per atom and volumes by 1.9% on average. Its competing phases and elements may have used any of our builds. Put on one zero, their energies agreed within 0.13 meV per atom in nine of ten, but about one magnetic run in fifty ended in another state."}, "notes": ["The values with spin–orbit coupling rest on a further run, with no atom moved. All the others leave it out.", "The hull is built from a list of measured and predicted phases of these elements, in the same method. Most of those were relaxed by a learned potential and then loosely by DFT, which in a few left the potential's cell as it was.", "The formation energy is relative to grey Sn, rhombohedral Sb and trigonal Se.", "Our list of phases has no other structure of this formula, so none was compared.", "Its two gaps alone don't show whether spin–orbit coupling has inverted the bands."], "caution": "Some of these results are doubtful; see the notes after them.", "values": {"formation_energy_eV_per_atom": -0.262, "energy_above_hull_meV_per_atom": 57, "cohesive_energy_eV_per_atom": 3.25, "band_gap_eV": 0.15, "gap_is_direct": false, "least_direct_gap_eV": 0.17, "density_g_per_cm3": 5.93, "volume_Å3_per_atom": 29.8, "magnetic_order": "none", "formation_energy_with_spin_orbit_eV_per_atom": -0.257, "band_gap_with_spin_orbit_eV": 0.08, "least_direct_gap_with_spin_orbit_eV": 0.08, "dimensions_of_bonding": 2, "is_polar": false, "nearest_neighbours_Å": {"Sn–Se": 2.76, "Sb–Sb": 2.88}, "neighbours": {"Sn": "3 Se at 2.76 Å and 3 Sb at 3.32 Å", "Sb": "3 Sb at 2.88 Å and 3 Sn at 3.32 Å", "Se": "3 Sn at 2.76 Å [SeSn₃ trigonal pyramid]"}, "lowest_mixture_of_other_formulas": [{"formula": "SnSe", "space_group": "Pnma", "share_of_atoms": 0.667, "formation_energy_eV_per_atom": -0.478, "structure_is_from": "the Materials Project"}, {"formula": "Sb", "share_of_atoms": 0.333}], "energy_above_that_mixture_meV_per_atom": 57}, "structure": {"cell": {"a": 4.16, "c": 35.794}, "sites": [["Sn", "6c", 0, 0, 0.0863], ["Sb", "6c", 0, 0, 0.3555], ["Se", "6c", 0, 0, 0.2092]], "relaxed_in": "r²SCAN+rVV10", "before_relaxation": {"source": "a calculated one from the Alexandria database", "space_group": "R-3m", "cell": {"a": 4.208, "c": 38.09}, "sites": [["Sn", "6c", 0, 0, 0.0833], ["Sb", "6c", 0, 0, 0.3544], ["Se", "6c", 0, 0, 0.2141]]}}, "notes_on_the_results": {"notes": ["DFT reaches this structure both by itself and after a learned potential has taken the relaxation's first steps. No distortion of lower symmetry was looked for, except any that an order of spins or orbitals brings, so the crystal may be unstable against one.", "With a gap as narrow as this crystal's, r²SCAN+rVV10 can put the wrong valley lowest, as it does in Ge.", "Through its 3 Se, Sn shares corners with 6 Sn (Sn–Se–Sn 98°). That count leaves out Sb.", "The strongest bonds, judged by their lengths, form layers, and the shortest contact between those is Se–Se at 3.88 Å.", "No moments survive from a start with parallel spins.", "The band gap is indirect, from a point near k = (0.02, 0.02, 1.44) to a point near k = (0, 0.46, 1.5). The least direct gap lies at the zone-boundary point k = (0, 0, 1.5). Here k is in the reciprocal axes of the conventional cell.", "In r²SCAN+rVV10, a gap as narrow as this crystal's is often half the real one, or less."]}, "run_times": {"relaxation_and_ground_state": ["The learned potential PET-MAD, first guess at the structure, which DFT may not use (6 atoms): 13 s on 4 vCPUs (AMD EPYC).", "r²SCAN+rVV10 single point, 5 runs (6 atoms): from 6 s (100 k-points, light settings) to 8 s (100 k-points, spin-polarised, light settings) on 4 vCPUs (AMD EPYC), summing to 35 s.", "r²SCAN+rVV10 relaxation, 3 runs (6 atoms): from 9 s (64 k-points, 5 steps) to 11 s (64 k-points, 8 steps) on 4 vCPUs (AMD EPYC), summing to 31 s.", "r²SCAN+rVV10 relaxation (6 atoms, 338 k-points, 6 steps): 11 s on 16 vCPUs (AMD EPYC).", "r²SCAN+rVV10 single point with band energies, 4 runs (6 atoms, 128 k-points): from 8 s (bands at 15 k-points) to 14 s (bands at 89 k-points) on 4 vCPUs (AMD EPYC), summing to 39 s.", "r²SCAN+rVV10+SOC single point with band energies, 2 runs (6 atoms, 100 k-points): 6 s (bands at 10 k-points) and 13 s (with a search for the band edges over many further k-points) on 16 vCPUs (AMD EPYC).", "Together these used 16 vCPU-minutes."]}}